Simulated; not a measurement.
{"formula": "Nb4AuGaC2", "space_group": "P-6m2", "property": "orbital make-up of the electronic states", "method": {"name": "r²SCAN, with Löwdin's projections of the states", "program": "our DFT code", "known_error": "In our tests on 61 crystals, our DFT code and VASP agreed within 0.05 eV on a centre and 1 point on a share nine times in ten, but another choice of orbitals often changes a share by 10 to 60% of itself, and typically moves a centre by 0.1 eV, or by 0.3 for an early metal's d and 0.7 for a metal's p."}, "notes": ["Our DFT code projects the states on free atoms' orbitals, made orthogonal by Löwdin's method, and our own script averages over energy, so counts and shares are approximate.", "A shell's centre is the mean energy of the middle 80% of its filled states, over all its element's atoms, and its marks are the means around their 10% and 90% points. Its count includes its share of the bonds, so a formally empty shell has one too.", "Energies are from the Fermi level, and states are counted down to −12 eV, or −17 for Nb 4d, Ga 4s, Ga 4p and C 2p. A shell may have gaps between its marks, so its centre is a mean and needn't be a level. Weight in a distant band can pull a mark far out, and the centre too.", "Densities of states are of both spins, and are converged to about 5%, except beside narrow peaks and in dips. Those at the Fermi level are averaged over about 0.1 eV, so beside a steep edge they take in its tail.", "The rest of the states lies in shells that aren't named, such as most elements' outer s, or in no orbital, as between the atoms. Most metals' empty p shells aren't projected on, so their neighbours' counts and shares take in part of that weight.", "These states are calculated without spin–orbit coupling, which would split Au 5d."], "structure": {"cell": {"a": 3.16, "c": 13.617}, "sites": [["Nb", "2g", 0, 0, 0.341], ["Nb", "2h", "1/3", "2/3", 0.1651], ["Au", "1a", 0, 0, 0], ["Ga", "1d", "1/3", "2/3", 0.5], ["C", "2i", "2/3", "1/3", 0.2515]], "relaxed_in": "r²SCAN", "starting_structure": "a calculated one from the Open Quantum Materials Database"}, "values": {"filled_shells": {"Nb 4d": {"electrons_per_atom": 4.1, "centre_eV": -3.21, "lower_mark_eV": null, "upper_mark_eV": -0.6}, "Au 5d": {"electrons_per_atom": 9.5, "centre_eV": -4.79, "lower_mark_eV": -6.0, "upper_mark_eV": -3.1}, "Ga 4s": {"electrons_per_atom": 1.1, "centre_eV": -6.46, "lower_mark_eV": -8.8, "upper_mark_eV": -3.5}, "Ga 4p": {"electrons_per_atom": 2.1, "centre_eV": -2.93, "lower_mark_eV": -7.2, "upper_mark_eV": -1.3}, "C 2p": {"electrons_per_atom": 3.1, "centre_eV": -4.69, "lower_mark_eV": -6.1, "upper_mark_eV": -3.3}}, "states_at_the_fermi_level_per_eV_per_atom": 0.36, "mean_states_per_eV_per_atom_in_ranges_from_the_fermi_level": {"−1.5 to 0 eV": 0.48, "−0.3 to 0 eV": 0.45, "0 to 0.3 eV": 0.31, "0 to 1.5 eV": 0.53}, "shares_at_the_fermi_level_percent": {"Nb 4d": 81, "Au 5d": 5, "C 2p": 3, "Ga 4p": 3, "the rest": 7}, "states_at_the_fermi_level_per_eV_per_atom_of_its_element": {"Nb 4d": 0.58, "Au 5d": 0.14, "Ga 4s": 0.004, "Ga 4p": 0.089, "C 2p": 0.045}}, "ground_state": {"method": "r²SCAN", "program": "our DFT code", "energy_above_hull_meV_per_atom": 0, "magnetic_order": "none"}, "notes_on_the_results": {"notes": ["Part of Nb 4d lies far down, among the s bands, which pull its lower mark down to −7.7 eV, so that isn't given as a value.", "Within 1.5 eV of the Fermi level the density of states, per eV and atom and averaged over about 0.1 eV, is highest (0.74) at +0.90 eV. Within 1.5 eV of the Fermi level it is lowest (0.30) at +0.20 eV."]}, "run_times": {"this_property": ["Our DFT code, r²SCAN single point with density of states (8 atoms, 507 k-points, 2,880-point k-mesh for the density of states): 48 s on 4 vCPUs (AMD EPYC)."]}}